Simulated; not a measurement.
{"formula": "YOF", "space_group": "Fddd", "property": "infrared spectrum", "method": {"name": "r²SCAN, from the harmonic vibrations at Γ and the Born charges", "program": "dft", "known_error": "In our tests of r²SCAN on 200 measured infrared and Raman lines of 41 crystals, half of the frequencies were within 1.6% and nine in ten within 7%, soft ones worst, but no intensity was compared with a measurement."}, "notes": ["By symmetry, the optical modes are 2Ag + 3B1g + 3B2g + 4B3g, seen in Raman spectra alone; 5B1u + 5B2u + 6B3u, seen in infrared spectra alone; and 5Au, seen in neither.", "Only a few kinds of bond are examined in naming a mode's motion, so it may also stretch others.", "The lines are at their harmonic, transverse frequencies, and a negative one is imaginary. Stability away from Γ wasn't calculated. Intensities are areas, averaged over directions and for a mole of the formula as it's written. A relative one has the largest as 100, and is null where symmetry forbids the line. Brackets give the direction of the field that is absorbed. Only the main shares of the kinetic energy are given.", "The remaining notes are on the crystal's structure and ground state.", "The gap in r²SCAN is typically 20 to 30% too narrow, by our tests."], "structure": {"origin_choice": 2, "cell": {"a": 7.367, "b": 8.742, "c": 10.716}, "sites": [["Y", "16f", 0.125, 0.4248, 0.125], ["O", "16g", 0.125, 0.125, 0.4919], ["F", "16c", 0, 0, 0]], "relaxed_in": "r²SCAN", "starting_structure": "a calculated one from the Open Quantum Materials Database"}, "values": {"infrared_active_lines": 16, "strongest_line_cm-1": null, "as_calculated_for_the_unstable_structure": {"strongest_line_cm-1": 358, "its_intensity_km_per_mol": 539, "total_intensity_km_per_mol": 1817, "highest_polar_longitudinal_frequency_cm-1": 609, "lines": [{"frequency_cm-1": -104, "symmetry": "B3u (∥ a)", "relative_intensity": 13, "raman_active": false, "kinetic_energy": "F 75%, Y 22%"}, {"frequency_cm-1": -30, "symmetry": "B2u (∥ b)", "relative_intensity": 3, "raman_active": false, "kinetic_energy": "F 94%"}, {"frequency_cm-1": 80, "symmetry": "B1u (∥ c)", "relative_intensity": 7, "raman_active": false, "kinetic_energy": "F 68%, Y 32%"}, {"frequency_cm-1": 80, "symmetry": "B3u (∥ a)", "relative_intensity": 0, "raman_active": false, "kinetic_energy": "F 85%"}, {"frequency_cm-1": 120, "symmetry": "B2u (∥ b)", "relative_intensity": 1, "raman_active": false, "kinetic_energy": "F 96%"}, {"frequency_cm-1": 142, "symmetry": "Au", "relative_intensity": null, "raman_active": false, "kinetic_energy": "F 98%"}, {"frequency_cm-1": 144, "symmetry": "B3g", "relative_intensity": null, "raman_active": true, "kinetic_energy": "Y 99%"}, {"frequency_cm-1": 170, "symmetry": "B1u (∥ c)", "relative_intensity": 3, "raman_active": false, "kinetic_energy": "F 69%, Y 30%"}, {"frequency_cm-1": 176, "symmetry": "B3u (∥ a)", "relative_intensity": 9, "raman_active": false, "kinetic_energy": "Y 77%, F 23%"}, {"frequency_cm-1": 214, "symmetry": "B2g", "relative_intensity": null, "raman_active": true, "kinetic_energy": "Y 98%"}, {"frequency_cm-1": 214, "symmetry": "B3g", "relative_intensity": null, "raman_active": true, "kinetic_energy": "Y 100%"}, {"frequency_cm-1": 215, "symmetry": "B1g", "relative_intensity": null, "raman_active": true, "kinetic_energy": "Y 99%"}, {"frequency_cm-1": 221, "symmetry": "Au", "relative_intensity": null, "raman_active": false, "kinetic_energy": "F 50%, Y 49%"}, {"frequency_cm-1": 243, "symmetry": "Ag", "relative_intensity": null, "raman_active": true, "kinetic_energy": "Y 99%"}, {"frequency_cm-1": 251, "symmetry": "Au", "relative_intensity": null, "raman_active": false, "kinetic_energy": "F 55%, Y 45%"}, {"frequency_cm-1": 255, "symmetry": "B1u (∥ c)", "relative_intensity": 12, "raman_active": false, "kinetic_energy": "F 53%, Y 45%"}, {"frequency_cm-1": 313, "symmetry": "B1g", "relative_intensity": null, "raman_active": true, "kinetic_energy": "Y 92%"}, {"frequency_cm-1": 343, "symmetry": "B2u (∥ b)", "relative_intensity": 53, "raman_active": false, "kinetic_energy": "F 44%, O 44%", "motion": "stretches Y–F"}, {"frequency_cm-1": 347, "symmetry": "B3u (∥ a)", "relative_intensity": 27, "raman_active": false, "kinetic_energy": "O 92%", "motion": "stretches Y–O"}, {"frequency_cm-1": 349, "symmetry": "B2g", "relative_intensity": null, "raman_active": true, "kinetic_energy": "O 98%", "motion": "stretches Y–O"}, {"frequency_cm-1": 354, "symmetry": "B1g", "relative_intensity": null, "raman_active": true, "kinetic_energy": "O 91%", "motion": "stretches Y–O"}, {"frequency_cm-1": 358, "symmetry": "B3g", "relative_intensity": null, "raman_active": true, "kinetic_energy": "O 99%", "motion": "stretches Y–O"}, {"frequency_cm-1": 358, "symmetry": "B1u (∥ c)", "relative_intensity": 100, "raman_active": false, "kinetic_energy": "O 59%, F 24%, Y 17%", "motion": "stretches Y–O"}, {"frequency_cm-1": 391, "symmetry": "B2u (∥ b)", "relative_intensity": 57, "raman_active": false, "kinetic_energy": "O 90%", "motion": "stretches Y–O"}, {"frequency_cm-1": 402, "symmetry": "Au", "relative_intensity": null, "raman_active": false, "kinetic_energy": "F 77%, O 17%", "motion": "stretches Y–F"}, {"frequency_cm-1": 412, "symmetry": "B3u (∥ a)", "relative_intensity": 27, "raman_active": false, "kinetic_energy": "F 71%, O 20%", "motion": "stretches Y–F"}, {"frequency_cm-1": 413, "symmetry": "B3u (∥ a)", "relative_intensity": 23, "raman_active": false, "kinetic_energy": "O 68%, F 27%", "motion": "stretches Y–O"}, {"frequency_cm-1": 434, "symmetry": "B1u (∥ c)", "relative_intensity": 0, "raman_active": false, "kinetic_energy": "F 71%, O 25%", "motion": "stretches Y–F"}, {"frequency_cm-1": 459, "symmetry": "Ag", "relative_intensity": null, "raman_active": true, "kinetic_energy": "O 99%", "motion": "stretches Y–O"}, {"frequency_cm-1": 499, "symmetry": "B3g", "relative_intensity": null, "raman_active": true, "kinetic_energy": "O 100%", "motion": "stretches Y–O"}, {"frequency_cm-1": 516, "symmetry": "B2u (∥ b)", "relative_intensity": 1, "raman_active": false, "kinetic_energy": "F 50%, O 50%", "motion": "stretches Y–F"}, {"frequency_cm-1": 570, "symmetry": "Au", "relative_intensity": null, "raman_active": false, "kinetic_energy": "O 80%, F 20%", "motion": "stretches Y–O"}, {"frequency_cm-1": 592, "symmetry": "B2g", "relative_intensity": null, "raman_active": true, "kinetic_energy": "O 100%", "motion": "stretches Y–O"}]}}, "ground_state": {"method": "r²SCAN", "program": "dft", "energy_above_hull_meV_per_atom": 64, "magnetic_order": "none"}, "notes_on_the_results": {"notes": ["No line or strength counts as a value, since the structure is unstable.", "The Born charges, as means over directions and each element's atoms, are 3.69 for Y, −2.32 for O and −1.37 for F. A line's dipole needn't follow from the mean Born charges, since their principal values run from −2.29 to −0.72 for F.", "An imaginary frequency means that in r²SCAN the crystal would distort along that vibration. Moving the atoms along the vibration at 104i cm⁻¹ would lower the space group to Fdd2.", "The remaining notes are on the crystal's structure and ground state.", "The crystal lies 64 meV per atom above another structure of this formula, a measured one (COD 2106385) in space group R-3m."]}, "run_times": {"this_property": ["r²SCAN DFPT Γ-point phonons, permittivity and Born charges with their ground state (12 atoms, 4×4×4 k-mesh, further k-points of its own for the field's response): 20 s on 16 vCPUs (AMD EPYC)."]}}